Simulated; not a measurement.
{"formula": "Rb2CoF4", "space_group": "I4/mmm", "property": "lattice thermal conductivity", "of": {"temperature_K": 300}, "method": {"name": "the phonons' Boltzmann equation with three-phonon, four-phonon and isotope scattering but none by spins, and wave-like tunnelling between branches, on forces from r²SCAN+U", "program": "The DFT code, phono3py 4.13 and FourPhonon 1.3, with our own scripts for the force constants", "known_error": "In our test of r²SCAN near 300 K on 7 crystals with such strongly damped phonons, it was typically a factor of 1.4 from the measured value, and mostly too low. None of those was a metal or a magnet, or held hydrogen."}, "notes": ["The crystal is taken as perfectly ordered, and any mixing of its elements on one kind of site, as in a solid solution, would usually lower the conductivity, and greatly if their masses differ widely.", "The conductivity is a mean over directions, for the perfect lattice as it is at 0 K, whether or not that survives to this temperature.", "The force constants were fitted to the forces in 50 randomly displaced supercells, with Born charges found by perturbation theory with PBEsol+U, on the crystal as relaxed in that, with a U of 3.32 eV on Co.", "The strongest bonds set the cubic forces' share, which says little of a loosely held atom.", "The carriers' medians are weighted by the heat that each mode carries, and that of the free path needn't be the product of the other two. These medians follow whichever modes still carry the heat, so more scattering can raise them.", "Branches are counted from the lowest at each wavevector.", "The phonons' mesh has 1,690 wavevectors, and a listed mode's share of the heat is that of all its equivalent wavevectors together. The modes nearest Γ also stand for the longer waves that the mesh misses, so their shares, and those of the lowest frequencies, depend on the mesh.", "Tunnelling between branches is in the conductivity, and is left out of the shares of the heat and of the medians.", "An element's sites are numbered in the order in which the structure lists them.", "The heat capacity and the diffusivity too are the vibrations' alone.", "Wavevectors q are in the reciprocal axes of the conventional cell.", "The remaining notes are on the crystal's structure and ground state.", "In our tests on five chlorides and bromides, the gap in r²SCAN with a U was up to 1.5 eV too narrow. We have tested no fluoride, whose gap may be several eV too narrow.", "r²SCAN+U can choose the wrong magnetic order, or give one to a crystal that really has none."], "caution": "Some of these results are doubtful; see the notes after them.", "values": {"conductivity_W_per_m_K": 2.4, "conductivity_by_axis_W_per_m_K": {"a": 2.7, "b": 2.7, "c": 1.7}, "isotopically_pure_conductivity_W_per_m_K": 2.4, "conductivity_in_100_nm_grains_W_per_m_K": 1.8, "conductivity_by_axis_within_one_100_nm_grain_W_per_m_K": {"a": 2.1, "b": 2.1, "c": 1.1}, "frequency_below_which_heat_is_carried_in_100_nm_grains_cm-1": {"50%": 58, "90%": 258}, "percent_of_heat_by_the_lowest_three_branches_in_100_nm_grains": 66, "lattice_thermal_diffusivity_mm2_per_s": 1.0, "isochoric_heat_capacity_MJ_per_m3_K": 2.26, "heat_carriers": {"median_free_path_nm": 15, "median_speed_km_per_s": 2.2, "median_lifetime_ps": 6.2, "percent_of_heat_capacity_that_carries_half_the_heat": 0.92}, "frequency_below_which_heat_is_carried_cm-1": {"50%": 44, "90%": 230}, "percent_of_heat_by_frequency_cm-1": {"0 to 50": 55, "50 to 100": 24, "100 to 150": 6, "150 to 200": 3, "200 to 250": 4, "250 to 300": 3, "300 to 350": 3, "over 350": 3}, "percent_of_heat_by_branch": {"1": 30, "2": 24, "3": 21, "4": 1, "5": 3, "6": 1, "7 to 21": 20}, "modes_that_carry_the_most_heat": [{"branch": 3, "at": "q = (1/13, 0, 1/5)", "equivalent_wavevectors": 8, "frequency_cm-1": 30, "speed_km_per_s": 3.8, "lifetime_ps": 26, "percent_of_heat": 4.8}, {"branch": 3, "at": "q = (1/13, 0, 0)", "equivalent_wavevectors": 4, "frequency_cm-1": 25, "speed_km_per_s": 4.0, "lifetime_ps": 30, "percent_of_heat": 3.8}, {"branch": 1, "at": "q = (1/13, 0, 0)", "equivalent_wavevectors": 4, "frequency_cm-1": 11, "speed_km_per_s": 1.8, "lifetime_ps": 130, "percent_of_heat": 3.4}, {"branch": 2, "at": "q = (1/13, 0, 1/5)", "equivalent_wavevectors": 8, "frequency_cm-1": 20, "speed_km_per_s": 2.6, "lifetime_ps": 32, "percent_of_heat": 2.8}, {"branch": 2, "at": "q = (0, 0, 1/5)", "equivalent_wavevectors": 2, "frequency_cm-1": 9, "speed_km_per_s": 1.8, "lifetime_ps": 290, "percent_of_heat": 2.7}, {"branch": 1, "at": "q = (0, 0, 1/5)", "equivalent_wavevectors": 2, "frequency_cm-1": 9, "speed_km_per_s": 1.8, "lifetime_ps": 290, "percent_of_heat": 2.7}, {"branch": 2, "at": "q = (1/13, 0, 0)", "equivalent_wavevectors": 4, "frequency_cm-1": 18, "speed_km_per_s": 2.8, "lifetime_ps": 36, "percent_of_heat": 2.3}, {"branch": 3, "at": "q = (0, 0, 1/5)", "equivalent_wavevectors": 2, "frequency_cm-1": 21, "speed_km_per_s": 4.2, "lifetime_ps": 32, "percent_of_heat": 1.6}], "heat_capacity_weighted_anharmonic_linewidth_percent_of_frequency": 5.3, "cubic_forces_at_classical_thermal_displacements_percent_of_harmonic": 26, "four_phonon_percent_of_heat_carrying_phonons_scattering": 11, "tunnelling_percent_of_conductivity": 9}, "structure": {"cell": {"a": 4.137, "c": 13.717}, "sites": [["Rb", "4e", 0, 0, 0.3539], ["Co", "2a", 0, 0, 0], ["F", "4c", 0, 0.5, 0], ["F", "4e", 0, 0, 0.148]], "relaxed_in": "r²SCAN+U (U = 2.3 eV on Co)", "starting_structure": "a calculated one from the Materials Project"}, "ground_state": {"method": "r²SCAN+U", "program": "dft", "energy_above_hull_meV_per_atom": 0, "magnetic_order": "antiferromagnetic"}, "notes_on_the_results": {"notes": ["The forces are those of the antiferromagnetic state that was calculated, at 0 K. Its spins or orbitals then have less symmetry than the crystal, so the fit averages the force constants over their domains, and misses the harmonic forces by 4.2%. Heat that the spins carry is left out, and so is their scattering of phonons. That scattering would lower the lattice's part, above all where the spins are disordered. In our test at 300 K, MnF₂, MnO and MnTe, and NiO and Fe₂O₃ with a U, came out at 0.7 to 1.4 times their measured conductivities, but Cr₂O₃ at 3.4 times.", "The conductivity would be 12% higher without four-phonon scattering, and 1% lower in the relaxation-time approximation.", "Our own correction for the longest sound waves, which phono3py's mesh samples poorly, gives 11% of the conductivity.", "The grains' walls are taken to scatter every phonon. The conductivity in grains includes 0.21 W/(m K) of tunnelling, which was calculated again with the walls' scattering added to the modes' widths. The values by axis within one grain include tunnelling.", "Tunnelling isn't calculated again for the mean values without four-phonon scattering and with one isotope of each element, but is held at 0.21 W/(m K).", "By the fitted force constants, the lowest optical mode at Γ is 78 cm⁻¹, moving the atoms mostly perpendicular to c, with 96% of its kinetic energy on Rb; and the lowest mode of the waves that double the cell, at the zone-boundary point q = (0, 0, 1), is 31 cm⁻¹, moving the atoms mostly perpendicular to c, with 53% of its kinetic energy on Rb, 26% on F (14% on F1 and 12% on F2) and 22% on Co. Under 40 cm⁻¹ the fit can be off by tens of cm⁻¹, and can hide a weak instability. A mode can be low because its atoms are heavy, so these shares needn't show which atom is held most loosely.", "At 300 K its phonons are strongly damped. Heat then also shifts their frequencies, which is left out, and can change the value by a third or more.", "A separate calculation of its harmonic spectrum, by frozen waves, found no imaginary mode at its own wavevectors."]}, "run_times": {"this_property": ["Drawing of randomly displaced supercells: 1 s on 4 vCPUs (AMD EPYC).", "r²SCAN+U single point, 52 runs (spin-polarised): from 20 s (56 atoms, 4 k-points) to 3.3 min (70 atoms, 6 k-points) on 16 vCPUs (AMD EPYC), summing to 48 min.", "r²SCAN+U single point, 2 runs (42 atoms, 4 k-points, spin-polarised): 47 to 61 s each on 4 vCPUs (AMD EPYC).", "PBEsol+U single point, 4 runs (14 atoms, spin-polarised): from 10 s to 13 s (both of those: 24 k-points, light settings) on 4 vCPUs (AMD EPYC), summing to 48 s.", "PBEsol+U search for the lowest filling of the orbitals, 2 runs (14 atoms, 18 k-points, spin-polarised, light settings): 13 to 65 s each on 4 vCPUs (AMD EPYC).", "PBEsol+U relaxation, 2 runs (14 atoms, spin-polarised): 16 s (36 k-points, 6 steps) and 24 s (200 k-points, 2 steps) on 16 vCPUs (AMD EPYC).", "PBEsol+U single point with band energies, 2 runs (14 atoms, 200 k-points, spin-polarised): 19 s (bands at 67 k-points) and 28 s (bands at 158 k-points) on 16 vCPUs (AMD EPYC).", "PBEsol+U DFPT permittivity and Born charges with their ground state (14 atoms, 36 k-points, further k-points of its own for the field's response, spin-polarised): 92 s on 16 vCPUs (AMD EPYC).", "phono3py and FourPhonon, phonon Boltzmann transport with three-phonon scattering and randomly sampled four-phonon processes, after a fit of force constants to given forces (7 atoms, 1,690 three-phonon q-points): 3.3 min on 16 vCPUs (AMD EPYC).", "Together these used 15 vCPU-hours."]}}